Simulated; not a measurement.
{"material": "Yb₃Ge₅ on c-BN(001)", "family": "contacts to nitride semiconductors", "design": {"semiconductor": "c-BN", "face": "(001)", "contact": "Yb3Ge5"}, "name": "Yb₃Ge₅ on c-BN(001)", "semiconductor": "c-BN", "semiconductor_face": "(001)", "contact": "Yb3Ge5", "contact_structure": "AlB₂ type with ordered vacancies", "contact_space_group": "P-62m", "spin": "none, so any magnetic order is left out", "terminating_element": null, "segregated_element": null, "method": "Periodic cells of alternating semiconductor and contact, each with two interfaces and its own orientation of the contact, which takes the strain. The learned potential PET-MAD chose each cell's endings and arrangement. Our DFT code then relaxed all but the semiconductor's middle in r²SCAN (PAW, 480 eV). A barrier joins r²SCAN's Fermi level to the bulk's HSE06 band edges through the electrostatic potential in that middle, with spin–orbit coupling in the valence edge. It and the interface energy are means of the cell's two interfaces. The interface energy is against the bulk semiconductor and the strained contact, whose strain energy is r²SCAN's, at the chemical potentials given, which are in the middle of any range that is left free, and against the pure element for any added atoms. What any stress in that crystal adds to their difference is taken out. The comparison with measurements doesn't test that strain energy. The interface energy with no reservoir has each cell at the potentials that favour it least, of those that the two crystals allow. A relaxation has settled once its forces are under 0.12 eV/Å and the next step promises under 0.03 eV, or once they are under 0.35 eV/Å and two steps have gained under 0.03 eV.", "check_against_measurements": {"summary": "This method failed its comparison with measurements on such contacts. Against published electron barriers of 13 contacts on GaN and AlN, it was 1.16 eV off (root mean square), though studies of n-type and p-type layers differ by more than that among themselves. Within one study, the difference between two contacts was 1.00 eV off, which is worse than the 0.42 eV of predicting none. AlGaN₂, BN, most compounds and interface energies are unchecked. That comparison came before the search was made to favour stoichiometric faces, and a rerun of most of its cases was still worse than predicting none. The calculated gaps of GaN and AlN are 3.15 and 5.61 eV, against a measured 3.43 (Liu et al., MRS Proceedings) and 6.02 (Physical Review B 82, 075208, 2010). So these values are this method's, and aren't known to be a real contact's.", "properties": {}}, "notes": ["every interface is clean and at 0 K; the search lets the outer 3 to 4 Å of each crystal mix, which for a reactive metal can take up most or all of the contact, as that may be only 11 Å thick", "the search is short and can miss the lowest arrangement, and the barriers have no image lowering or band bending", "the k-mesh is shifted to leave out the zone's centre, so states at a band's very edge aren't sampled; a negative barrier means that the Fermi level lies in the band, and its size is rough", "VASP supplied the band edges' small steps from the k-mesh to the true extrema, and the spin–orbit shift", "in choosing the cells, any more or less N than a stoichiometric face has was priced at whichever end of the semiconductor's range of chemical potentials favours it least"], "electron_barrier_eV": 3.37, "hole_barrier_eV": 2.41, "hse06_band_gap_eV": 5.78, "interface_energy_J_per_m2": 3.75, "interface_energy_with_no_reservoir_J_per_m2": 3.96, "values_are": "means over the cells", "cells_without_a_result": 0, "barrier_standard_error_eV": 0.42, "barrier_standard_error_is": "from the difference between a cell's two interfaces", "chemical_potentials_against_the_elements_eV": {"B": -1.32, "N": -1.32, "Yb": -0.88, "Ge": -0.53}, "cells": [{"contact_face": "(10-11)", "contact_strains_percent": [5.2, -0.6], "area_angstrom2": 52.2, "formula": "B64Ge17N64Yb11", "electron_barrier_eV": 3.7, "hole_barrier_eV": 2.09, "interface_energy_J_per_m2": 3.81, "rough_electron_barriers_at_the_semiconductors_upper_and_lower_faces_from_the_field_in_its_middle_eV": [3.55, 3.84], "k_mesh": [4, 4, 1], "largest_force_eV_per_angstrom": 0.25, "relaxation_settled": true, "thickest_mixed_layer_angstrom": 0.0, "contact_atoms": 28, "contact_atoms_over_3.6_angstrom_from_the_semiconductors": 15, "structure_from_the_learned_potential": {"lattice_angstrom": [[-5.11, -5.11, 0.0], [2.555, -7.665, 0.0], [1.902, -2.048, 27.569]], "species": ["Ge", "Ge", "Ge", "Ge", "Yb", "Yb", "Ge", "B", "B", "B", "B", "N", "N", "N", "N", "N", "N", "N", "N", "B", "B", "B", "B", "B", "B", "B", "B", "N", "N", "N", "N", "N", "N", "N", "N", "B", "B", "B", "B", "B", "B", "B", "B", "N", "N", "N", "N", "N", "N", "N", "N", "B", "B", "B", "B", "B", "B", "B", "B", "N", "N", "N", "N", "N", "N", "N", "N", "B", "B", "B", "B", "B", "B", "B", "B", "N", "N", "N", "N", "N", "N", "N", "N", "B", "B", "B", "B", "B", "B", "B", "B", "N", "N", "N", "N", "N", "N", "N", "N", "B", "B", "B", "B", "B", "B", "B", "B", "N", "N", "N", "N", "N", "N", "N", "N", "B", "B", "B", "B", "B", "B", "B", "B", "N", "N", "N", "N", "N", "N", "N", "N", "B", "B", "B", "B", "Ge", "Yb", "Yb", "Ge", "Ge", "Yb", "Ge", "Yb", "Ge", "Ge", "Yb", "Ge", "Yb", "Ge", "Ge", "Yb", "Ge", "Ge", "Yb", "Ge", "Yb"], "cartesian_positions_angstrom": [[-0.78, -8.135, -10.181], [0.602, -5.022, -9.148], [-3.099, -7.794, -9.085], [1.321, -7.399, -8.979], [-0.915, -2.577, -8.09], [-1.679, -10.244, -7.995], [-2.874, -5.133, -7.719], [0.214, -7.632, -7.11], [0.113, -5.076, -7.1], [-5.011, -5.111, -7.05], [-2.684, -7.754, -7.035], [-0.013, -6.368, -6.369], [-0.008, -8.836, -6.368], [-2.573, -3.809, -6.35], [-2.572, -6.474, -6.335], [-0.008, -3.916, -6.292], [-0.014, -1.253, -6.29], [-2.557, -11.545, -6.256], [-2.559, -8.912, -6.241], [-1.316, -3.848, -5.475], [-1.279, -1.28, -5.435], [-3.807, -3.82, -5.438], [-1.265, -8.926, -5.422], [-1.292, -6.389, -5.408], [1.263, -3.848, -5.408], [-3.88, -6.408, -5.409], [1.34, -6.39, -5.378], [-1.294, -2.563, -4.536], [-1.296, -5.122, -4.519], [-1.263, -10.21, -4.514], [-1.269, -7.657, -4.506], [1.266, -7.668, -4.497], [-3.816, -5.122, -4.504], [-3.854, -7.671, -4.506], [1.281, -5.121, -4.502], [-2.559, -5.116, -3.606], [-2.553, -2.552, -3.614], [0.002, -7.662, -3.6], [-0.007, -5.112, -3.61], [-0.019, -2.558, -3.616], [0.006, -0.0, -3.608], [-2.544, -10.216, -3.608], [-2.56, -7.663, -3.608], [-2.555, -3.832, -2.71], [0.0, -8.942, -2.71], [0.0, -6.387, -2.71], [0.0, -3.832, -2.71], [0.0, -1.278, -2.71], [-2.555, -11.497, -2.71], [-2.555, -8.942, -2.71], [-2.555, -6.387, -2.71], [-1.278, -6.387, -1.807], [-1.278, -3.832, -1.807], [-1.278, -1.278, -1.807], [1.278, -6.387, -1.807], [1.278, -3.832, -1.807], [-3.832, -6.387, -1.807], [-3.832, -3.832, -1.807], [-1.278, -8.942, -1.807], [-1.278, -5.11, -0.903], [-1.278, -2.555, -0.903], [1.278, -7.665, -0.903], [1.278, -5.11, -0.903], [-3.832, -7.665, -0.903], [-3.832, -5.11, -0.903], [-1.278, -10.22, -0.903], [-1.278, -7.665, -0.903], [0.0, -7.665, 0.0], [0.0, -5.11, 0.0], [0.0, -2.555, 0.0], [0.0, 0.0, 0.0], [-2.555, -10.22, 0.0], [-2.555, -7.665, 0.0], [-2.555, -5.11, 0.0], [-2.555, -2.555, 0.0], [0.0, -6.387, 0.903], [0.0, -3.832, 0.903], [0.0, -1.278, 0.903], [-2.555, -11.497, 0.903], [-2.555, -8.942, 0.903], [-2.555, -6.387, 0.903], [-2.555, -3.832, 0.903], [0.0, -8.942, 0.903], [1.278, -8.942, 1.807], [1.278, -6.387, 1.807], [1.278, -3.832, 1.807], [-3.832, -6.387, 1.807], [-3.832, -3.832, 1.807], [-1.278, -8.942, 1.807], [-1.278, -6.387, 1.807], [-1.278, -3.832, 1.807], [1.278, -7.665, 2.71], [1.278, -5.11, 2.71], [-3.832, -7.665, 2.71], [-3.832, -5.11, 2.71], [-1.278, -10.22, 2.71], [-1.278, -7.665, 2.71], [-1.278, -5.11, 2.71], [-1.278, -2.555, 2.71], [0.006, -2.55, 3.609], [2.555, -7.67, 3.609], [-2.554, -10.21, 3.602], [-2.557, -7.668, 3.608], [-2.559, -5.113, 3.597], [0.004, -10.205, 3.601], [0.001, -7.653, 3.606], [0.003, -5.106, 3.608], [-2.553, -3.835, 4.496], [-2.565, -6.378, 4.497], [-2.56, -11.49, 4.501], [-2.553, -8.952, 4.512], [0.017, -3.829, 4.508], [0.01, -8.918, 4.501], [0.01, -1.286, 4.522], [-0.007, -6.379, 4.516], [-1.299, -11.487, 5.353], [-1.231, -3.834, 5.399], [-1.254, -8.917, 5.396], [-1.301, -6.374, 5.414], [-3.824, -6.422, 5.428], [1.278, -3.852, 5.449], [1.284, -8.93, 5.451], [1.268, -6.377, 5.448], [-1.323, -2.548, 6.268], [-1.329, -7.654, 6.257], [-1.218, -10.199, 6.285], [-3.762, -7.667, 6.322], [-1.352, -5.109, 6.316], [1.374, -7.664, 6.309], [1.213, -5.103, 6.327], [-3.84, -5.13, 6.38], [-2.518, -2.941, 6.914], [-2.548, -4.692, 6.97], [-2.525, -7.751, 7.028], [-2.572, -12.76, 7.189], [-2.591, -10.398, 7.633], [-0.045, -6.707, 7.931], [-0.032, -3.352, 8.087], [-2.207, -8.382, 9.138], [-0.346, -0.616, 9.331], [-3.41, -3.593, 9.777], [-0.928, -5.17, 10.395], [0.013, -7.878, 11.248], [-0.887, -2.818, 11.34], [-3.51, -6.636, 10.667], [-3.489, -9.456, 12.119], [-0.696, -10.582, 12.734], [-2.036, -5.621, 13.373], [1.084, -6.92, 13.93], [-1.04, -8.463, 14.043], [-0.701, -2.094, 14.422], [0.554, -4.807, 15.151], [-3.028, -7.936, 15.485], [-1.688, -11.03, 15.763], [-1.538, -4.82, 16.492], [-0.177, -7.425, 16.918]]}, "structure_relaxed_in_r2scan": {"lattice_angstrom": [[-5.11, -5.11, 0.0], [2.555, -7.665, 0.0], [1.576, -1.974, 26.988]], "species": ["Ge", "Ge", "Ge", "Ge", "Yb", "Yb", "Ge", "B", "B", "B", "B", "N", "N", "N", "N", "N", "N", "N", "N", "B", "B", "B", "B", "B", "B", "B", "B", "N", "N", "N", "N", "N", "N", "N", "N", "B", "B", "B", "B", "B", "B", "B", "B", "N", "N", "N", "N", "N", "N", "N", "N", "B", "B", "B", "B", "B", "B", "B", "B", "N", "N", "N", "N", "N", "N", "N", "N", "B", "B", "B", "B", "B", "B", "B", "B", "N", "N", "N", "N", "N", "N", "N", "N", "B", "B", "B", "B", "B", "B", "B", "B", "N", "N", "N", "N", "N", "N", "N", "N", "B", "B", "B", "B", "B", "B", "B", "B", "N", "N", "N", "N", "N", "N", "N", "N", "B", "B", "B", "B", "B", "B", "B", "B", "N", "N", "N", "N", "N", "N", "N", "N", "B", "B", "B", "B", "Ge", "Yb", "Yb", "Ge", "Ge", "Yb", "Ge", "Yb", "Ge", "Ge", "Yb", "Ge", "Yb", "Ge", "Ge", "Yb", "Ge", "Ge", "Yb", "Ge", "Yb"], "cartesian_positions_angstrom": [[-0.802, -8.211, -10.047], [0.648, -5.011, -9.132], [-3.124, -7.814, -9.052], [1.342, -7.431, -9.006], [-0.946, -2.568, -7.894], [-1.648, -10.231, -7.856], [-2.802, -5.142, -7.709], [0.203, -7.626, -7.137], [0.093, -5.077, -7.124], [-4.96, -5.097, -7.058], [-2.681, -7.751, -7.042], [-0.027, -6.369, -6.388], [0.002, -8.842, -6.396], [-2.558, -3.79, -6.365], [-2.566, -6.483, -6.333], [-0.002, -3.909, -6.304], [0.001, -1.235, -6.3], [-2.559, -11.543, -6.272], [-2.554, -8.914, -6.258], [-1.302, -3.842, -5.457], [-1.267, -1.264, -5.43], [-3.801, -3.814, -5.431], [-1.266, -8.911, -5.417], [-1.294, -6.389, -5.413], [1.265, -3.848, -5.408], [-3.868, -6.409, -5.406], [1.332, -6.382, -5.392], [-1.287, -2.551, -4.531], [-1.29, -5.121, -4.524], [-1.263, -10.201, -4.518], [-1.268, -7.647, -4.508], [1.268, -7.655, -4.506], [-3.813, -5.114, -4.511], [-3.852, -7.67, -4.504], [1.278, -5.12, -4.507], [-2.556, -5.115, -3.616], [-2.553, -2.553, -3.619], [0.003, -7.66, -3.609], [-0.007, -5.116, -3.614], [-0.013, -2.556, -3.615], [0.009, -0.0, -3.617], [-2.547, -10.219, -3.614], [-2.558, -7.662, -3.612], [-2.555, -3.832, -2.71], [0.0, -8.942, -2.71], [0.0, -6.387, -2.71], [0.0, -3.832, -2.71], [0.0, -1.278, -2.71], [-2.555, -11.497, -2.71], [-2.555, -8.942, -2.71], [-2.555, -6.387, -2.71], [-1.278, -6.387, -1.807], [-1.278, -3.832, -1.807], [-1.278, -1.278, -1.807], [1.278, -6.387, -1.807], [1.278, -3.832, -1.807], [-3.832, -6.387, -1.807], [-3.832, -3.832, -1.807], [-1.278, -8.942, -1.807], [-1.278, -5.11, -0.903], [-1.278, -2.555, -0.903], [1.278, -7.665, -0.903], [1.278, -5.11, -0.903], [-3.832, -7.665, -0.903], [-3.832, -5.11, -0.903], [-1.278, -10.22, -0.903], [-1.278, -7.665, -0.903], [0.0, -7.665, 0.0], [0.0, -5.11, 0.0], [0.0, -2.555, 0.0], [0.0, 0.0, 0.0], [-2.555, -10.22, 0.0], [-2.555, -7.665, 0.0], [-2.555, -5.11, 0.0], [-2.555, -2.555, 0.0], [0.0, -6.387, 0.903], [0.0, -3.832, 0.903], [0.0, -1.278, 0.903], [-2.555, -11.497, 0.903], [-2.555, -8.942, 0.903], [-2.555, -6.387, 0.903], [-2.555, -3.832, 0.903], [0.0, -8.942, 0.903], [1.278, -8.942, 1.807], [1.278, -6.387, 1.807], [1.278, -3.832, 1.807], [-3.832, -6.387, 1.807], [-3.832, -3.832, 1.807], [-1.278, -8.942, 1.807], [-1.278, -6.387, 1.807], [-1.278, -3.832, 1.807], [1.278, -7.665, 2.71], [1.278, -5.11, 2.71], [-3.832, -7.665, 2.71], [-3.832, -5.11, 2.71], [-1.278, -10.22, 2.71], [-1.278, -7.665, 2.71], [-1.278, -5.11, 2.71], [-1.278, -2.555, 2.71], [0.007, -2.553, 3.621], [2.556, -7.677, 3.618], [-2.555, -10.216, 3.61], [-2.56, -7.672, 3.614], [-2.56, -5.117, 3.6], [0.003, -10.215, 3.609], [-0.0, -7.666, 3.616], [0.002, -5.116, 3.616], [-2.558, -3.845, 4.492], [-2.575, -6.383, 4.502], [-2.557, -11.495, 4.51], [-2.546, -8.956, 4.51], [0.01, -3.838, 4.52], [0.01, -8.925, 4.512], [0.006, -1.288, 4.536], [-0.008, -6.39, 4.525], [-1.291, -11.488, 5.358], [-1.239, -3.839, 5.408], [-1.253, -8.908, 5.4], [-1.318, -6.386, 5.412], [-3.831, -6.429, 5.442], [1.28, -3.856, 5.453], [1.278, -8.93, 5.459], [1.27, -6.396, 5.446], [-1.313, -2.548, 6.296], [-1.326, -7.66, 6.297], [-1.204, -10.187, 6.283], [-3.781, -7.672, 6.353], [-1.358, -5.109, 6.329], [1.35, -7.665, 6.333], [1.224, -5.122, 6.347], [-3.838, -5.125, 6.394], [-2.515, -2.913, 6.923], [-2.544, -4.728, 7.009], [-2.538, -7.772, 7.066], [-2.573, -12.779, 7.191], [-2.557, -10.36, 7.612], [-0.066, -6.674, 7.833], [-0.053, -3.378, 8.019], [-2.235, -8.362, 9.154], [-0.438, -0.733, 9.189], [-3.565, -3.784, 9.673], [-1.112, -5.358, 10.262], [-0.001, -8.059, 11.02], [-1.118, -3.079, 11.311], [-3.711, -6.668, 10.714], [-3.622, -9.467, 11.865], [-0.872, -10.72, 12.5], [-2.055, -5.699, 13.099], [1.029, -6.974, 13.598], [-1.132, -8.511, 13.672], [-0.842, -2.167, 14.16], [0.404, -4.842, 14.722], [-3.124, -7.987, 15.059], [-1.838, -10.988, 15.366], [-1.753, -4.872, 16.058], [-0.347, -7.435, 16.456]]}}, {"contact_face": "(10-11)", "contact_strains_percent": [5.2, -0.6], "area_angstrom2": 52.2, "formula": "B68Ge18N68Yb13", "electron_barrier_eV": 3.05, "hole_barrier_eV": 2.73, "interface_energy_J_per_m2": 3.7, "rough_electron_barriers_at_the_semiconductors_upper_and_lower_faces_from_the_field_in_its_middle_eV": [3.88, 2.22], "k_mesh": [4, 4, 1], "largest_force_eV_per_angstrom": 0.324, "relaxation_settled": true, "thickest_mixed_layer_angstrom": 0.0, "contact_atoms": 31, "contact_atoms_over_3.6_angstrom_from_the_semiconductors": 19, "structure_from_the_learned_potential": {"lattice_angstrom": [[-5.11, 5.11, 0.0], [-2.555, -7.665, 0.0], [-0.647, -1.889, 30.228]], "species": ["Ge", "Ge", "Yb", "Yb", "Yb", "Ge", "Ge", "N", "N", "N", "N", "B", "B", "B", "B", "B", "B", "B", "B", "N", "N", "N", "N", "N", "N", "N", "N", "B", "B", "B", "B", "B", "B", "B", "B", "N", "N", "N", "N", "N", "N", "N", "N", "B", "B", "B", "B", "B", "B", "B", "B", "N", "N", "N", "N", "N", "N", "N", "N", "B", "B", "B", "B", "B", "B", "B", "B", "N", "N", "N", "N", "N", "N", "N", "N", "B", "B", "B", "B", "B", "B", "B", "B", "N", "N", "N", "N", "N", "N", "N", "N", "B", "B", "B", "B", "B", "B", "B", "B", "N", "N", "N", "N", "N", "N", "N", "N", "B", "B", "B", "B", "B", "B", "B", "B", "N", "N", "N", "N", "N", "N", "N", "N", "B", "B", "B", "B", "B", "B", "B", "B", "N", "N", "N", "N", "N", "N", "N", "N", "B", "B", "B", "B", "Yb", "Yb", "Yb", "Ge", "Ge", "Ge", "Ge", "Yb", "Ge", "Ge", "Yb", "Ge", "Yb", "Ge", "Ge", "Yb", "Ge", "Ge", "Yb", "Ge", "Yb", "Ge", "Ge", "Yb"], "cartesian_positions_angstrom": [[-5.685, -2.418, -11.888], [-3.674, -4.075, -11.906], [-4.343, 2.447, -10.842], [-2.846, -6.563, -9.844], [-4.404, -3.076, -9.283], [-1.48, -2.035, -8.858], [-3.984, 0.352, -8.851], [-3.792, 2.363, -8.214], [-3.762, -5.057, -8.141], [-1.293, -0.2, -8.122], [-6.381, -2.408, -8.101], [-2.535, 2.481, -7.362], [-5.112, 5.064, -7.298], [-4.986, 2.518, -7.278], [-2.453, -0.037, -7.202], [-2.436, -2.542, -7.11], [-4.966, -0.006, -7.115], [-2.845, -5.098, -7.088], [-5.457, -2.501, -7.045], [-5.123, -3.802, -6.341], [-2.538, -3.828, -6.327], [-5.117, 1.257, -6.33], [-5.076, 3.8, -6.325], [-2.529, 1.255, -6.315], [-2.574, -6.372, -6.311], [-5.102, -1.263, -6.301], [-2.567, -1.3, -6.284], [-3.845, 3.814, -5.401], [-3.794, 1.275, -5.405], [-1.292, 1.267, -5.391], [-6.372, 1.275, -5.392], [-3.871, -3.812, -5.395], [-1.24, -1.295, -5.398], [-6.426, -1.257, -5.379], [-3.819, -1.286, -5.373], [-3.843, -5.104, -4.516], [-6.393, -2.557, -4.512], [-1.268, -0.01, -4.516], [-3.827, 2.55, -4.519], [-6.392, 0.005, -4.501], [-3.828, -0.003, -4.513], [-1.268, -2.566, -4.515], [-3.838, -2.554, -4.502], [-2.566, -5.099, -3.6], [-2.545, -2.559, -3.605], [-2.547, -0.002, -3.61], [-5.117, -2.552, -3.599], [-5.101, 0.001, -3.598], [-5.105, 2.552, -3.61], [-0.002, -0.003, -3.606], [-5.115, -5.11, -3.609], [-2.555, -3.832, -2.71], [-2.555, -1.278, -2.71], [-2.555, 1.278, -2.71], [-5.11, -1.278, -2.71], [-5.11, 1.278, -2.71], [-5.11, 3.832, -2.71], [-2.555, -6.387, -2.71], [-5.11, -3.832, -2.71], [-6.387, -1.278, -1.807], [-1.278, -3.832, -1.807], [-1.278, -1.278, -1.807], [-3.832, -3.832, -1.807], [-3.832, -1.278, -1.807], [-3.832, 1.278, -1.807], [-6.387, -3.832, -1.807], [-1.278, 1.278, -1.807], [-6.387, 0.0, -0.903], [-1.278, -2.555, -0.903], [-1.278, 0.0, -0.903], [-3.832, -2.555, -0.903], [-3.832, 0.0, -0.903], [-3.832, 2.555, -0.903], [-6.387, -2.555, -0.903], [-3.832, -5.11, -0.903], [-5.11, -2.555, 0.0], [-5.11, 0.0, 0.0], [-5.11, 2.555, 0.0], [-2.555, -5.11, 0.0], [-2.555, -2.555, 0.0], [-2.555, 0.0, 0.0], [-5.11, -5.11, 0.0], [0.0, 0.0, 0.0], [-5.11, -1.278, 0.903], [-5.11, 1.278, 0.903], [-5.11, 3.832, 0.903], [-2.555, -3.832, 0.903], [-2.555, -1.278, 0.903], [-2.555, 1.278, 0.903], [-5.11, -3.832, 0.903], [-2.555, -6.387, 0.903], [-3.832, -3.832, 1.807], [-3.832, -1.278, 1.807], [-3.832, 1.278, 1.807], [-6.387, -1.278, 1.807], [-1.278, -3.832, 1.807], [-1.278, -1.278, 1.807], [-1.278, 1.278, 1.807], [-6.387, -3.832, 1.807], [-3.832, -2.555, 2.71], [-3.832, 0.0, 2.71], [-3.832, 2.555, 2.71], [-6.387, 0.0, 2.71], [-1.278, -2.555, 2.71], [-1.278, 0.0, 2.71], [-3.832, -5.11, 2.71], [-6.387, -2.555, 2.71], [-2.556, -5.101, 3.615], [-2.561, -2.552, 3.615], [-2.563, -0.0, 3.621], [-5.105, -2.556, 3.617], [-5.106, -0.013, 3.618], [-5.109, 2.552, 3.598], [0.002, 0.004, 3.598], [-2.546, 2.555, 3.62], [-5.109, 3.832, 4.472], [-5.087, -3.834, 4.511], [-2.561, -6.378, 4.498], [-2.577, -1.274, 4.513], [-5.105, 1.265, 4.501], [-2.543, -3.825, 4.517], [-5.123, -1.288, 4.522], [-2.56, 1.275, 4.533], [-6.349, -3.827, 5.376], [-1.316, -1.281, 5.382], [-1.268, -3.793, 5.39], [-6.403, -1.309, 5.406], [-3.836, 1.28, 5.44], [-3.826, -6.388, 5.437], [-3.811, -3.773, 5.498], [-3.848, -1.333, 5.514], [-1.184, -2.56, 6.241], [-6.477, -2.55, 6.251], [-1.27, -0.019, 6.302], [-3.826, 2.56, 6.317], [-3.762, -5.121, 6.342], [-3.81, -2.552, 6.358], [-3.932, -0.003, 6.353], [-6.404, -0.012, 6.381], [-5.077, 2.948, 6.887], [-5.139, 4.716, 6.912], [-5.128, 0.1, 7.098], [-2.581, -5.064, 7.137], [-2.527, 1.131, 7.984], [-5.236, -3.45, 7.98], [-2.271, -2.072, 8.256], [-5.376, 0.625, 9.156], [-2.718, -4.862, 9.201], [-4.698, -1.452, 10.186], [-4.061, 2.514, 10.277], [-2.409, -7.338, 10.762], [-2.528, -0.825, 11.055], [-5.928, 2.64, 11.877], [-3.863, -3.741, 11.868], [-2.862, 1.262, 12.372], [-5.412, -0.176, 13.106], [-6.732, -3.247, 13.517], [-3.192, -6.26, 13.643], [-1.904, -1.365, 14.399], [-4.563, -2.709, 14.86], [-2.64, -4.308, 15.183], [-3.176, 2.15, 15.487], [-4.516, -0.555, 16.232], [-7.164, -1.962, 16.551], [-5.886, 2.63, 17.126], [-2.327, -0.457, 17.406], [-3.588, -3.05, 18.23]]}, "structure_relaxed_in_r2scan": {"lattice_angstrom": [[-5.11, 5.11, 0.0], [-2.555, -7.665, 0.0], [-0.273, -1.596, 29.392]], "species": ["Ge", "Ge", "Yb", "Yb", "Yb", "Ge", "Ge", "N", "N", "N", "N", "B", "B", "B", "B", "B", "B", "B", "B", "N", "N", "N", "N", "N", "N", "N", "N", "B", "B", "B", "B", "B", "B", "B", "B", "N", "N", "N", "N", "N", "N", "N", "N", "B", "B", "B", "B", "B", "B", "B", "B", "N", "N", "N", "N", "N", "N", "N", "N", "B", "B", "B", "B", "B", "B", "B", "B", "N", "N", "N", "N", "N", "N", "N", "N", "B", "B", "B", "B", "B", "B", "B", "B", "N", "N", "N", "N", "N", "N", "N", "N", "B", "B", "B", "B", "B", "B", "B", "B", "N", "N", "N", "N", "N", "N", "N", "N", "B", "B", "B", "B", "B", "B", "B", "B", "N", "N", "N", "N", "N", "N", "N", "N", "B", "B", "B", "B", "B", "B", "B", "B", "N", "N", "N", "N", "N", "N", "N", "N", "B", "B", "B", "B", "Yb", "Yb", "Yb", "Ge", "Ge", "Ge", "Ge", "Yb", "Ge", "Ge", "Yb", "Ge", "Yb", "Ge", "Ge", "Yb", "Ge", "Ge", "Yb", "Ge", "Yb", "Ge", "Ge", "Yb"], "cartesian_positions_angstrom": [[-5.818, -2.488, -11.697], [-3.572, -3.843, -11.944], [-4.535, 2.502, -10.757], [-2.738, -6.547, -9.682], [-4.603, -3.336, -9.296], [-1.64, -1.973, -8.913], [-4.108, 0.351, -8.872], [-3.833, 2.372, -8.231], [-3.759, -5.073, -8.141], [-1.285, -0.162, -8.125], [-6.368, -2.416, -8.111], [-2.548, 2.466, -7.372], [-5.103, 5.061, -7.286], [-4.981, 2.526, -7.248], [-2.464, -0.025, -7.222], [-2.472, -2.537, -7.164], [-5.005, 0.006, -7.142], [-2.819, -5.104, -7.098], [-5.408, -2.492, -7.071], [-5.122, -3.814, -6.351], [-2.535, -3.819, -6.347], [-5.113, 1.267, -6.323], [-5.083, 3.798, -6.332], [-2.542, 1.255, -6.339], [-2.567, -6.37, -6.308], [-5.105, -1.25, -6.298], [-2.568, -1.291, -6.308], [-3.836, 3.824, -5.415], [-3.802, 1.272, -5.418], [-1.294, 1.271, -5.411], [-6.377, 1.278, -5.405], [-3.867, -3.819, -5.422], [-1.256, -1.29, -5.414], [-6.426, -1.257, -5.39], [-3.817, -1.277, -5.39], [-3.836, -5.1, -4.517], [-6.395, -2.548, -4.519], [-1.27, -0.006, -4.512], [-3.825, 2.549, -4.514], [-6.394, 0.007, -4.508], [-3.827, 0.002, -4.512], [-1.272, -2.561, -4.511], [-3.836, -2.557, -4.523], [-2.561, -5.107, -3.6], [-2.558, -2.553, -3.607], [-2.553, -0.004, -3.609], [-5.117, -2.557, -3.613], [-5.103, 0.002, -3.606], [-5.109, 2.555, -3.602], [0.003, -0.001, -3.608], [-5.106, -5.109, -3.604], [-2.555, -3.832, -2.71], [-2.555, -1.278, -2.71], [-2.555, 1.278, -2.71], [-5.11, -1.278, -2.71], [-5.11, 1.278, -2.71], [-5.11, 3.832, -2.71], [-2.555, -6.387, -2.71], [-5.11, -3.832, -2.71], [-6.387, -1.278, -1.807], [-1.278, -3.832, -1.807], [-1.278, -1.278, -1.807], [-3.832, -3.832, -1.807], [-3.832, -1.278, -1.807], [-3.832, 1.278, -1.807], [-6.387, -3.832, -1.807], [-1.278, 1.278, -1.807], [-6.387, 0.0, -0.903], [-1.278, -2.555, -0.903], [-1.278, 0.0, -0.903], [-3.832, -2.555, -0.903], [-3.832, 0.0, -0.903], [-3.832, 2.555, -0.903], [-6.387, -2.555, -0.903], [-3.832, -5.11, -0.903], [-5.11, -2.555, 0.0], [-5.11, 0.0, 0.0], [-5.11, 2.555, 0.0], [-2.555, -5.11, 0.0], [-2.555, -2.555, 0.0], [-2.555, 0.0, 0.0], [-5.11, -5.11, 0.0], [0.0, 0.0, 0.0], [-5.11, -1.278, 0.903], [-5.11, 1.278, 0.903], [-5.11, 3.832, 0.903], [-2.555, -3.832, 0.903], [-2.555, -1.278, 0.903], [-2.555, 1.278, 0.903], [-5.11, -3.832, 0.903], [-2.555, -6.387, 0.903], [-3.832, -3.832, 1.807], [-3.832, -1.278, 1.807], [-3.832, 1.278, 1.807], [-6.387, -1.278, 1.807], [-1.278, -3.832, 1.807], [-1.278, -1.278, 1.807], [-1.278, 1.278, 1.807], [-6.387, -3.832, 1.807], [-3.832, -2.555, 2.71], [-3.832, 0.0, 2.71], [-3.832, 2.555, 2.71], [-6.387, 0.0, 2.71], [-1.278, -2.555, 2.71], [-1.278, 0.0, 2.71], [-3.832, -5.11, 2.71], [-6.387, -2.555, 2.71], [-2.554, -5.11, 3.622], [-2.558, -2.558, 3.623], [-2.561, -0.002, 3.623], [-5.108, -2.555, 3.624], [-5.109, -0.019, 3.618], [-5.112, 2.552, 3.605], [-0.0, 0.0, 3.605], [-2.55, 2.547, 3.621], [-5.111, 3.831, 4.476], [-5.096, -3.843, 4.51], [-2.559, -6.384, 4.512], [-2.575, -1.274, 4.518], [-5.103, 1.256, 4.505], [-2.54, -3.836, 4.522], [-5.127, -1.287, 4.526], [-2.554, 1.272, 4.535], [-6.356, -3.832, 5.378], [-1.319, -1.278, 5.396], [-1.263, -3.806, 5.393], [-6.4, -1.309, 5.416], [-3.834, 1.27, 5.432], [-3.825, -6.387, 5.438], [-3.811, -3.798, 5.47], [-3.864, -1.322, 5.491], [-1.192, -2.578, 6.258], [-6.462, -2.547, 6.28], [-1.267, -0.016, 6.334], [-3.834, 2.547, 6.329], [-3.785, -5.127, 6.364], [-3.839, -2.562, 6.338], [-3.907, -0.008, 6.37], [-6.4, -0.018, 6.374], [-5.091, 2.924, 6.905], [-5.125, 4.725, 6.94], [-5.12, 0.116, 7.114], [-2.578, -5.035, 7.155], [-2.541, 1.166, 7.894], [-5.182, -3.534, 7.825], [-2.442, -1.938, 7.987], [-5.355, 0.732, 9.12], [-2.7, -4.711, 9.169], [-4.731, -1.492, 9.963], [-3.992, 2.574, 10.26], [-2.397, -7.288, 10.578], [-2.483, -0.79, 10.751], [-5.929, 2.727, 11.818], [-3.943, -3.664, 11.666], [-2.814, 1.249, 12.191], [-5.338, -0.133, 12.712], [-6.72, -3.283, 13.138], [-3.081, -6.098, 13.26], [-1.908, -1.1, 14.095], [-4.445, -2.516, 14.486], [-2.507, -4.165, 15.022], [-3.106, 2.319, 14.994], [-4.431, -0.285, 15.818], [-6.995, -1.882, 15.943], [-5.764, 2.958, 16.608], [-2.148, -0.054, 17.063], [-3.508, -2.555, 17.721]]}}], "notes_on_the_results": {"notes": ["the search could add or remove atoms at the chemical potentials given, as if from a reservoir, and the interface energy includes what that gained; had the two crystals been their only source, with pure elements left over, the same cells would give 3.96 J/m², or less if those elements reacted in turn", "the learned potential has this contact's own cell up to 6% from r²SCAN's, so its choice of cells is less sure"]}, "run_times": ["structure search with the learned potential PET-MAD, 2 runs (156 to 167 atoms): 785 to 1,106 s each on 16 vCPUs (AMD EPYC).", "r²SCAN relaxation in our DFT code, 2 runs (156 to 167 atoms): 955 to 2,471 s each on 16 vCPUs (AMD EPYC).", "r²SCAN single point in our DFT code, 2 runs (156 to 167 atoms): 870 to 903 s each on 16 vCPUs (AMD EPYC).", "r²SCAN relaxation of the bulk contact, strained and unstrained, in our DFT code, 2 runs (8 atoms): 283 s each on 4 vCPUs (AMD EPYC)."]}